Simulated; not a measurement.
{"molecule": "Ru(acac)2(CO)", "what": "How bis(acetylacetonato)(carbonyl)ruthenium ionises, takes up an electron and breaks into ions, in the gas", "formula": "C11H14O5Ru", "ligands": {"acac": "acetylacetonato", "CO": "carbonyl"}, "about": "Each species is calculated as one molecule in vacuum, in its lowest form found. Molecules are chosen to fill series, and some have never been made.", "series": ["The ions of Ru(CO)X2, in the gas", "The ions of Ru(acac)ₙ(CO), in the gas", "The ions of Ru(acac)2(CO)ₙ, in the gas", "Ions by the loss of X from Ru(CO)X2, in the gas", "Ions by the loss of acac from Ru(acac)2(CO)ₙ, in the gas", "Ions by the loss of CO from Ru(CO)X2, in the gas", "Ions by the loss of CO from Ru(acac)ₙ(CO), in the gas"], "method": {"program": "PySCF 2.15.1, with density fitting. Our own code converges most of its orbitals, by direct minimisation, moves the atoms, and does some of its sums in a faster order.", "structures": "Relaxed in ωB97X-D3(BJ) and def2-TZVP (def2-SVP on C and H past 12 atoms), with core potentials beyond Kr, and with diffuse s and p functions for an anion. Differences of its forces gave the harmonic vibrations. Hirshfeld's charges and spins rest on spherical, spin-restricted Hartree–Fock atoms in their ground configurations, with fractional fillings.", "search": "A neutral's shapes, conformers and spins were searched with the learned potential OrbMol-v2, and then with DFT. Each ion was relaxed in its likely spins, first in def2-SVP, from the neutral's structure, from forms that the potential proposed and, with up to 8 atoms, from stretched and bent ones. It's the lowest form that any start reached, even if its bonds changed. Other isomers weren't searched for, and may lie lower.", "energies": "Differences of single points on those structures, with all electrons and scalar relativity (X2C), in x2c-TZVPPall with diffuse s, p and d functions (on H, x2c-TZVPall with a diffuse s). Each electronic state is the lowest found in ωB97X-D3(BJ), and the other methods start from it. Open shells are unrestricted, and so is a singlet where that was found to lower it. The main method is ωB97M-V, whose VV10 term is added after convergence, and B2GP-PLYP is a double hybrid. Each species has the spin that is lowest in ωB97M-V, unless all three other functionals put another lower. PBE0, and r²SCAN more so, tend to spread a hole or an extra electron too widely, which makes such ions too stable. An anion counts only if it holds its electron, in ωB97M-V and at its own structure, since the energy of one that doesn't depends on the basis.", "shared_terms": "Every method's value includes the same spin–orbit shift, from two-component X2C with Boettger's screening, in a split-valence basis, with 30% exact and 70% non-collinear Slater exchange, whose spin part is scaled where a transition metal's spin would otherwise change. In tests that scaling itself lowered a state by up to 0.14 eV (2% of an ionisation energy), and which states had it isn't recorded. The shift can also miss much of a degenerate level's lowering, which matters most in small radicals of heavy metals. Adiabatic values and thresholds are for 0 K, with the same unscaled zero-point energies. Vertical ones have none. An affinity is positive where the anion lies below the neutral.", "neutrals_whose_search_was_refined_in_PBE0-D3(BJ)_in_dft": ["Ru(acac)2(CO)", "acac", "Ru(acac)2", "CO"]}, "checks_against_measurements": ["On 24 measured vertical ionisation energies of transition metals' compounds (d⁰ and d¹⁰ halides and oxides, metallocenes and two carbonyls), ωB97M-V is off by a mean of 0.22 eV (2.3%), which passes the limit of 5% that was set beforehand, as do its trends. It had no case like this one, so this counts as unchecked.", "On 23 measured adiabatic ionisation energies of transition metals' compounds (small oxides, carbonyls, Cp compounds and three monofluorides), ωB97M-V is off by a mean of 0.22 eV (2.9%), which passes the limit of 5% that was set beforehand, as do its trends. It had no case like this one, so this counts as unchecked.", "On 36 measured adiabatic electron affinities of transition metals' compounds (mostly oxides and carbonyls, with only two halides), ωB97M-V is off by a mean of 0.20 eV (9.8%), which passes the limit of 12% that was set beforehand, as do its trends. It had no case like this one, so this counts as unchecked.", "On 14 measured vertical detachment energies (two thirds of them of metal halides' closed-shell anions), ωB97M-V is off by a mean of 0.13 eV (2.7%), but that is too few to judge. It gave no value for 1 more. Its mean signed error is -2.0%, and its largest is 0.22 eV. Its differences between related molecules are 17% off, and 5 of the 5 that are clearly not zero have the right sign. The other methods' mean errors are PBE0-D3(BJ) 11.1% on 14, r²SCAN-D4 15.0% on 14, B2GP-PLYP-D3(BJ) 5.4% on 14, CCSD(T) 1.2% on 14.", "On 16 measured thresholds of dissociative ionisation (of halomethanes, three hydrides and three carbonyls), ωB97M-V is off by a mean of 0.25 eV (2.1%), which passes the limit of 3% that was set beforehand, as do its trends. It had no case like this one, so this counts as unchecked.", "Vertical affinities and the other thresholds have no check of their own."], "check_of_the_search": "120 of these molecules, of up to 25 atoms, were drawn at random and calculated again from other starts, with twice the search. Of 63 main-group ones, 59 kept their ionisation energies and adiabatic affinity within 0.05 eV (about 0.5% of an ionisation energy), and in 1 a value changed by over 0.2 eV or only one search found the ion. Of 57 with a transition metal, 54 kept their ionisation energies and adiabatic affinity within 0.05 eV (about 0.5% of an ionisation energy), and in none a value changed by over 0.2 eV or only one search found the ion.", "check_in_a_second_code": "Psi4 1.11 repeated ωB97M-V's single points for 56 small molecules drawn at random, from its own first guess and with no search for the electronic state. Of 99 adiabatic ionisation energies and affinities, 88 agree within 0.02 eV (about 0.2% of an ionisation energy, or 1% of an affinity), and 9 differ by over 0.1 eV. In 8 of those Psi4's total energies are the higher, as they would be if it stopped in a higher state. The median difference is 0.3 meV. ", "doubts": ["Some of these results are doubtful; see the notes after them."], "ionisation": {"vertical_ionisation_energy": {"eV": {"ωB97M-V": 7.3, "PBE0-D3(BJ)": 7.08, "r²SCAN-D4": 6.85, "B2GP-PLYP-D3(BJ)": 7.28}, "agreement": "They agree on its sign, and span 0.45 eV (6% of ωB97M-V's).", "of_which_eV": {"spin–orbit": 0.0}}, "adiabatic_ionisation_energy": {"eV": {"ωB97M-V": 6.97, "PBE0-D3(BJ)": 6.78, "r²SCAN-D4": 6.61, "B2GP-PLYP-D3(BJ)": 7.0}, "agreement": "They agree on its sign, and span 0.39 eV (6% of ωB97M-V's).", "of_which_eV": {"zero-point": 0.0, "spin–orbit": 0.0}}, "the_ion's_relaxation_from_the_neutral's_structure_in_ωB97M-V_eV": -0.33, "the_orbital_that_is_emptied_in_ωB97M-V": {"percent_on": {"Ru 4d": 85, "O 2p": 11}, "rms_radius_Å": 1.2, "without_that_electron_it_is_a": "doublet"}}, "attachment": {"adiabatic_electron_affinity": {"eV": {"ωB97M-V": 1.07, "PBE0-D3(BJ)": 1.04, "r²SCAN-D4": 1.15, "B2GP-PLYP-D3(BJ)": 1.17}, "agreement": "They agree on its sign, and span 0.13 eV (12% of ωB97M-V's).", "of_which_eV": {"zero-point": 0.09, "spin–orbit": 0.0}}, "anion's_vertical_detachment_energy": {"eV": {"ωB97M-V": 1.98, "PBE0-D3(BJ)": 1.98, "r²SCAN-D4": 1.96, "B2GP-PLYP-D3(BJ)": 2.29}, "agreement": "They agree on its sign, and span 0.33 eV (17% of ωB97M-V's).", "of_which_eV": {"spin–orbit": -0.04}}, "the_extra_electron's_orbital_in_the_relaxed_anion_in_ωB97M-V": {"percent_on": {"Ru 4d": 68, "O 2p": 11, "Ru 5s": 10, "C 2p": 4}, "rms_radius_Å": 1.5, "note": "One of the two states is a broken-symmetry singlet, which can make this orbital too local.", "without_that_electron_it_is_a": "singlet"}, "notes": ["At the neutral's structure, Ru(acac)2(CO)⁻ isn't bound in these calculations, so no vertical affinity is given."]}, "breaking": {"a_threshold_is": "The least energy that an electron has to bring, for two parts at rest in their lowest forms. An ion can appear later than that, since no barrier or rate of breaking is calculated, and attachment happens only at the molecule's resonances, which aren't calculated either. A negative threshold means that the step gives out energy. To break a bond into neutrals or an ion pair, an electron usually has to excite the molecule first, which can take several eV more than the energy given. Only the breaks that are listed were calculated, and another, such as one within a ligand or the loss of H2 or HX, may need less.", "breaks": [{"parts": [{"species": "Ru(acac)(CO)", "name": "(acetylacetonato)(carbonyl)ruthenium", "spins": {"Ru(acac)(CO)": "doublet", "Ru(acac)(CO)⁺": "singlet", "Ru(acac)(CO)⁻": "triplet"}, "in_ωB97M-V_eV": {"adiabatic ionisation energy": 7.11, "adiabatic electron affinity": 1.11}}, {"species": "acac", "name": "the neutral radical of the acetylacetonato ligand", "spins": {"acac": "doublet", "acac⁺": "singlet", "acac⁻": "singlet"}, "in_ωB97M-V_eV": {"adiabatic ionisation energy, to acac⁺ (rearranged)": 8.28, "adiabatic electron affinity": 2.71}, "notes": ["acac⁺ has 1 new O–C contact at a bonding distance (1.54 Å).", "In the search's def2-SVP, the lowest form with the neutral's bonds is a triplet 1.3 eV higher, which may not be a minimum."]}], "thresholds": [{"bond dissociation energy at 0 K": "Ru(acac)2(CO) → Ru(acac)(CO) + acac", "eV": {"ωB97M-V": 3.71, "PBE0-D3(BJ)": 3.73, "r²SCAN-D4": 3.87, "B2GP-PLYP-D3(BJ)": 3.98}, "agreement": "They agree on its sign, and span 0.27 eV (7% of ωB97M-V's).", "of_which_eV": {"zero-point": -0.15, "spin–orbit": -0.02}}, {"dissociative ionisation": "e⁻ + Ru(acac)2(CO) → Ru(acac)(CO)⁺ + acac + 2 e⁻", "eV": {"ωB97M-V": 10.82, "PBE0-D3(BJ)": 10.85, "r²SCAN-D4": 10.96, "B2GP-PLYP-D3(BJ)": 11.2}, "agreement": "They agree on its sign, and span 0.38 eV (4% of ωB97M-V's).", "of_which_eV": {"zero-point": -0.13, "spin–orbit": -0.01}, "dissociation_energy_of_Ru(acac)2(CO)⁺_into_these_in_ωB97M-V_eV": 3.85}, {"dissociative ionisation": "e⁻ + Ru(acac)2(CO) → Ru(acac)(CO) + acac⁺ (rearranged) + 2 e⁻", "eV": {"ωB97M-V": 12.0, "PBE0-D3(BJ)": 12.1, "r²SCAN-D4": 12.29, "B2GP-PLYP-D3(BJ)": 12.29}, "agreement": "They agree on its sign, and span 0.29 eV (2% of ωB97M-V's).", "of_which_eV": {"zero-point": -0.12, "spin–orbit": -0.02}, "dissociation_energy_of_Ru(acac)2(CO)⁺_into_these_in_ωB97M-V_eV": 5.03}, {"dissociative attachment": "e⁻ + Ru(acac)2(CO) → Ru(acac)(CO)⁻ + acac", "eV": {"ωB97M-V": 2.6, "PBE0-D3(BJ)": 2.55, "r²SCAN-D4": 2.57, "B2GP-PLYP-D3(BJ)": 2.55}, "agreement": "They agree on its sign, and span 0.05 eV (2% of ωB97M-V's).", "of_which_eV": {"zero-point": -0.21, "spin–orbit": -0.01}, "dissociation_energy_of_Ru(acac)2(CO)⁻_into_these_in_ωB97M-V_eV": 3.66}, {"dissociative attachment": "e⁻ + Ru(acac)2(CO) → Ru(acac)(CO) + acac⁻", "eV": {"ωB97M-V": 1.0, "PBE0-D3(BJ)": 1.04, "r²SCAN-D4": 1.17, "B2GP-PLYP-D3(BJ)": 1.17}, "agreement": "They agree on its sign, and span 0.17 eV (17% of ωB97M-V's).", "of_which_eV": {"zero-point": -0.14, "spin–orbit": -0.02}, "dissociation_energy_of_Ru(acac)2(CO)⁻_into_these_in_ωB97M-V_eV": 2.06}, {"ion pair": "e⁻ + Ru(acac)2(CO) → Ru(acac)(CO)⁺ + acac⁻ + e⁻", "eV": {"ωB97M-V": 8.11, "PBE0-D3(BJ)": 8.16, "r²SCAN-D4": 8.25, "B2GP-PLYP-D3(BJ)": 8.39}, "agreement": "They agree on its sign, and span 0.28 eV (3% of ωB97M-V's).", "of_which_eV": {"zero-point": -0.12, "spin–orbit": -0.01}}]}, {"parts": [{"species": "Ru(acac)2", "name": "bis(acetylacetonato)ruthenium", "spins": {"Ru(acac)2": "triplet", "Ru(acac)2⁺": "quartet", "Ru(acac)2⁻": "doublet"}, "in_ωB97M-V_eV": {"adiabatic ionisation energy": 6.55, "adiabatic electron affinity": 0.97}}, {"species": "CO", "name": "carbon monoxide", "spins": {"CO": "singlet", "CO⁺": "doublet"}, "in_ωB97M-V_eV": {"adiabatic ionisation energy": 14.21}, "notes": ["No form of CO⁻ was found that holds its electron and lies less than 1 eV above CO, in ωB97X-D3(BJ) and without zero-point energy."]}], "thresholds": [{"bond dissociation energy at 0 K": "Ru(acac)2(CO) → Ru(acac)2 + CO", "eV": {"ωB97M-V": 1.54, "PBE0-D3(BJ)": 1.86, "r²SCAN-D4": 2.03, "B2GP-PLYP-D3(BJ)": 1.98}, "agreement": "They agree on its sign, and span 0.49 eV (32% of ωB97M-V's).", "of_which_eV": {"zero-point": -0.12, "spin–orbit": -0.04}}, {"dissociative ionisation": "e⁻ + Ru(acac)2(CO) → Ru(acac)2⁺ + CO + 2 e⁻", "eV": {"ωB97M-V": 8.08, "PBE0-D3(BJ)": 8.13, "r²SCAN-D4": 8.17, "B2GP-PLYP-D3(BJ)": 8.41}, "agreement": "They agree on its sign, and span 0.33 eV (4% of ωB97M-V's).", "of_which_eV": {"zero-point": -0.12, "spin–orbit": -0.04}, "dissociation_energy_of_Ru(acac)2(CO)⁺_into_these_in_ωB97M-V_eV": 1.12}, {"dissociative ionisation": "e⁻ + Ru(acac)2(CO) → Ru(acac)2 + CO⁺ + 2 e⁻", "eV": {"ωB97M-V": 15.75, "PBE0-D3(BJ)": 15.84, "r²SCAN-D4": 15.86, "B2GP-PLYP-D3(BJ)": 16.01}, "agreement": "They agree on its sign, and span 0.26 eV (2% of ωB97M-V's).", "of_which_eV": {"zero-point": -0.11, "spin–orbit": -0.04}, "dissociation_energy_of_Ru(acac)2(CO)⁺_into_these_in_ωB97M-V_eV": 8.79}, {"dissociative attachment": "e⁻ + Ru(acac)2(CO) → Ru(acac)2⁻ + CO", "eV": {"ωB97M-V": 0.57, "PBE0-D3(BJ)": 0.83, "r²SCAN-D4": 0.9, "B2GP-PLYP-D3(BJ)": 0.66}, "agreement": "They agree on its sign, and span 0.33 eV (58% of ωB97M-V's).", "of_which_eV": {"zero-point": -0.17, "spin–orbit": -0.03}, "dissociation_energy_of_Ru(acac)2(CO)⁻_into_these_in_ωB97M-V_eV": 1.63}, {"ion pair": "e⁻ + Ru(acac)2(CO) → Ru(acac)2⁻ + CO⁺ + e⁻", "eV": {"ωB97M-V": 14.78, "PBE0-D3(BJ)": 14.8, "r²SCAN-D4": 14.74, "B2GP-PLYP-D3(BJ)": 14.69}, "agreement": "They agree on its sign, and span 0.11 eV (1% of ωB97M-V's).", "of_which_eV": {"zero-point": -0.17, "spin–orbit": -0.03}}]}], "notes": ["In ωB97M-V the lowest dissociative ionisation here is e⁻ + Ru(acac)2(CO) → Ru(acac)2⁺ + CO + 2 e⁻, at 8.08 eV. It's the lowest in the other methods too.", "In ωB97M-V the lowest dissociative attachment here is e⁻ + Ru(acac)2(CO) → Ru(acac)2⁻ + CO, at 0.57 eV. It's the lowest in the other methods too."]}, "structures": [{"species": "Ru(acac)2(CO)", "spin": "singlet", "in_ωB97X-D3(BJ)": {"parts": [{"part": "Ru", "count": 1, "Hirshfeld_charge_e": 0.49}, {"part": "acac", "count": 2, "distances_Å": {"Ru–O": [2.032, 2.032]}, "Hirshfeld_charge_e": -0.21}, {"part": "CO", "count": 1, "distances_Å": {"Ru–C": 1.774}, "Hirshfeld_charge_e": -0.07}], "angles_degrees": {"C–Ru–O": [95], "O–Ru–O": [87, 92, 169]}, "zero_point_energy_eV": 6.461, "atoms_Å": "Ru 0.000 0.000 0.000; C -1.643 -3.957 -0.409; C -1.569 -2.449 -0.404; O -0.460 -1.979 0.009; C -2.686 -1.702 -0.821; C -2.821 -0.302 -0.757; C -4.145 0.330 -1.112; O -1.920 0.525 -0.404; H -0.852 -4.351 -1.066; H -2.619 -4.330 -0.747; H -1.438 -4.330 0.606; H -3.558 -2.265 -1.152; H -4.906 -0.411 -1.391; H -3.993 1.032 -1.946; H -4.503 0.917 -0.253; C 4.019 -0.338 1.506; C 2.727 0.296 1.046; O 1.803 -0.534 0.771; C 2.635 1.699 0.974; C 1.476 2.443 0.689; C 1.519 3.949 0.793; O 0.342 1.971 0.354; H 4.787 0.405 1.757; H 3.815 -0.968 2.384; H 4.394 -0.999 0.710; H 3.529 2.264 1.240; H 2.503 4.322 1.105; H 1.254 4.382 -0.184; H 0.755 4.279 1.513; C 0.542 0.037 -1.688; O 0.893 0.060 -2.786"}}, {"species": "Ru(acac)2(CO)⁺", "spin": "doublet", "⟨S²⟩_in_ωB97M-V": 0.75, "spins_relaxed": ["doublet", "quartet"], "starts_relaxed": {"by the learned potential": 33, "by DFT": 4}, "in_ωB97X-D3(BJ)": {"parts": [{"part": "Ru", "count": 1, "Hirshfeld_charge_e": 0.72, "Hirshfeld_spin": 0.82}, {"part": "acac", "count": 2, "distances_Å": {"Ru–O": [1.968, 1.968]}, "Hirshfeld_charge_e": 0.08, "Hirshfeld_spin": 0.11}, {"part": "CO", "count": 1, "distances_Å": {"Ru–C": 1.821}, "Hirshfeld_charge_e": 0.12, "Hirshfeld_spin": -0.03}], "angles_degrees": {"C–Ru–O": [94, 95], "O–Ru–O": [88, 91, 171]}, "zero_point_energy_eV": 6.46, "atoms_Å": "Ru 0.000 0.000 0.000; C -2.961 2.903 0.958; C -2.008 1.769 1.180; O -1.498 1.271 0.104; C -1.749 1.270 2.465; C -1.079 0.065 2.717; C -1.074 -0.557 4.080; O -0.470 -0.618 1.808; H -2.449 3.703 0.402; H -3.793 2.550 0.329; H -3.358 3.298 1.901; H -2.235 1.764 3.305; H -1.593 0.065 4.819; H -0.034 -0.727 4.397; H -1.562 -1.542 4.022; C 1.314 0.777 -3.975; C 1.291 0.131 -2.624; O 0.256 0.412 -1.907; C 2.303 -0.749 -2.216; C 2.219 -1.572 -1.084; C 3.199 -2.679 -0.846; O 1.283 -1.478 -0.201; H 2.219 0.521 -4.539; H 1.242 1.869 -3.857; H 0.426 0.451 -4.539; H 3.133 -0.917 -2.901; H 3.978 -2.713 -1.617; H 3.660 -2.549 0.145; H 2.656 -3.637 -0.830; C 1.244 1.196 0.579; O 2.018 1.941 0.941"}}, {"species": "Ru(acac)2(CO)⁻", "spin": "doublet", "⟨S²⟩_in_ωB97M-V": 0.75, "spins_relaxed": ["doublet", "quartet"], "starts_relaxed": {"by the learned potential": 30, "by DFT": 3}, "in_ωB97X-D3(BJ)": {"parts": [{"part": "Ru", "count": 1, "Hirshfeld_charge_e": 0.3, "Hirshfeld_spin": 0.89}, {"part": "acac", "count": 1, "distances_Å": {"Ru–O": [2.078, 2.137]}, "Hirshfeld_charge_e": -0.47, "Hirshfeld_spin": 0.03}, {"part": "acac", "count": 1, "distances_Å": {"Ru–O": [2.079, 2.311]}, "Hirshfeld_charge_e": -0.52, "Hirshfeld_spin": 0.07}, {"part": "CO", "count": 1, "distances_Å": {"Ru–C": 1.805}, "Hirshfeld_charge_e": -0.32, "Hirshfeld_spin": 0.01}], "angles_degrees": {"C–Ru–O": [93, 103, 174], "O–Ru–O": [83, 84, 89, 90, 91, 173]}, "zero_point_energy_eV": 6.373, "atoms_Å": "Ru 0.000 0.000 0.000; C 0.953 -4.161 -0.911; C 0.544 -2.942 -0.098; O 0.417 -1.886 -0.768; C 0.343 -3.104 1.295; C -0.066 -2.097 2.195; C -0.251 -2.469 3.659; O -0.304 -0.892 1.917; H 0.219 -4.319 -1.717; H 1.029 -5.073 -0.302; H 1.926 -3.960 -1.387; H 0.507 -4.103 1.705; H 0.427 -1.850 4.268; H -0.054 -3.532 3.860; H -1.281 -2.224 3.963; C 3.955 1.178 1.945; C 2.495 1.159 1.497; O 2.169 0.198 0.771; C 1.666 2.225 1.953; C 0.296 2.444 1.695; C -0.359 3.652 2.352; O -0.491 1.769 0.977; H 4.175 0.239 2.477; H 4.199 2.031 2.596; H 4.599 1.208 1.051; H 2.148 2.961 2.599; H 0.344 4.249 2.950; H -0.805 4.287 1.570; H -1.179 3.301 2.998; C 0.079 0.792 -1.620; O 0.136 1.318 -2.666"}}], "notes_on_the_results": {"doubts": ["ωB97M-V lies 0.33 eV outside the other functionals' range for Ru(acac)2(CO) → Ru(acac)2 + CO, so the main value is unsure. In smaller compounds of transition metals where it did so, CCSD(T) usually lay towards the others.", "The singlet of Ru(acac)(CO)⁻ lies too close to its triplet to be sure of its spin.", "In PBE0-D3(BJ) and r²SCAN-D4, Ru(acac)2⁺ slid away from the electronic state that it started in.", "In ωB97M-V, Ru(acac)2(CO) at the anion's structure is a mixture of spins (⟨S²⟩ is 0.21, against 0.00 for a pure singlet), and no energy is corrected for that."]}, "run_times": ["ωB97X-D3(BJ) relaxations of a neutral species, with its vibrations, and its single points in four functionals and with spin–orbit coupling, and its ions at that structure, its Hartree–Fock orbitals and its dipole in small fields, in PySCF (31 atoms): 2,564 s on 32 vCPUs (AMD EPYC).", "search over the ions' shapes, conformers and spins, with the learned potential OrbMol-v2, 4 runs (14 to 31 atoms): 122 to 302 s each on 4 vCPUs (AMD EPYC, Intel Xeon).", "ωB97X-D3(BJ) relaxations of a cation, with its vibrations, and its single points in four functionals and with spin–orbit coupling, in PySCF (31 atoms): 4,433 s on 32 vCPUs (Intel Xeon).", "ωB97X-D3(BJ) relaxations of an anion, with its vibrations, and its single points in four functionals and with spin–orbit coupling, in PySCF (31 atoms): 4,360 s on 32 vCPUs (AMD EPYC).", "search over shapes, conformers and spins, with the learned potential OrbMol-v2 (17 atoms): 162 s on 4 vCPUs (AMD EPYC).", "ωB97X-D3(BJ) relaxations of a neutral species, with its vibrations, and its single points in four functionals and with spin–orbit coupling, and its ions at that structure, its Hartree–Fock orbitals and its dipole in small fields, in PySCF, 2 runs (14 to 17 atoms): 653 to 3,241 s each on 8 vCPUs (AMD EPYC).", "ωB97X-D3(BJ) relaxations of a cation, with its vibrations, and its single points in four functionals and with spin–orbit coupling, in PySCF, 2 runs (14 to 17 atoms): 431 to 2,444 s each on 8 vCPUs (AMD EPYC).", "ωB97X-D3(BJ) relaxations of an anion, with its vibrations, and its single points in four functionals and with spin–orbit coupling, in PySCF, 2 runs (14 to 17 atoms): 517 to 4,462 s each on 8 vCPUs (AMD EPYC, Intel Xeon).", "ωB97X-D3(BJ) relaxations of a neutral species, with its vibrations, and its single points in four functionals and with spin–orbit coupling, and its ions at that structure, its Hartree–Fock orbitals and its dipole in small fields, in PySCF (29 atoms): 6,361 s on 16 vCPUs (AMD EPYC).", "ωB97X-D3(BJ) relaxations of a cation, with its vibrations, and its single points in four functionals and with spin–orbit coupling, in PySCF (29 atoms): 6,257 s on 16 vCPUs (AMD EPYC).", "ωB97X-D3(BJ) relaxations of an anion, with its vibrations, and its single points in four functionals and with spin–orbit coupling, in PySCF (29 atoms): 9,239 s on 16 vCPUs (AMD EPYC).", "ωB97X-D3(BJ) relaxations of a neutral species, with its vibrations, and its single points in four functionals and with spin–orbit coupling, and its ions at that structure, its Hartree–Fock orbitals and its dipole in small fields, in PySCF (2 atoms): 21 s on 4 vCPUs (AMD EPYC).", "ωB97X-D3(BJ) relaxations of a cation, with its vibrations, and its single points in four functionals and with spin–orbit coupling, in PySCF (2 atoms): 26 s on 4 vCPUs (AMD EPYC).", "ωB97X-D3(BJ) relaxations of an anion, in PySCF (2 atoms): 14 s on 4 vCPUs (AMD EPYC).", "a repeat of two charges' ωB97M-V single points, for the orbital between them, in PySCF (31 atoms): 735 s on 32 vCPUs (AMD EPYC)."]}